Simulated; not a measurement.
{"formula": "La2NiRuO6", "space_group": "P2_1/c", "property": "refractive index and optical absorption", "method": {"name": "r²SCAN+U by independent particles, moved to HSE06's gap, without excitons, local fields, phonons or spin–orbit coupling", "program": "dft", "known_error": "We have no test on magnets, and in our tests on 54 other crystals with direct gaps over 1.2 eV, it missed the refractive index measured below the gap by 3% on average."}, "notes": ["The onsets share the error of HSE06's gap. In our tests on 44 magnetic insulators of 3d metals, HSE06 missed the measured gap, mostly an edge of absorption, by 0.7 eV on average, and was usually too wide.", "The remaining notes are on the crystal's structure and ground state.", "r²SCAN+U can choose the wrong magnetic order, or give one to a crystal that really has none."], "caution": "Some of these results are doubtful; see the notes after them.", "values": {"refractive_index_at_long_wavelengths": 2.4, "electronic_permittivity": 5.78, "refractive_index_at_589_nm": 2.69, "refractive_index_at_589_nm_by_polarisation": {"at 15° from c": 2.27, "at 20° from a": 2.52, "along b": 3.26}, "birefringence_at_long_wavelengths": 0.082, "birefringence_at_589_nm": 0.99, "abbe_number": null, "onset_of_direct_absorption_at_1_per_μm_eV": 1.87, "onset_above_band_gap_eV": 0.21, "onset_of_direct_absorption_at_10_per_μm_eV": 2.0, "direct_absorption_at_589_nm_per_μm": 25, "efficiency_of_an_ideal_solar_cell_0.5_μm_thick_by_direct_absorption_percent": 14.0}, "structure": {"cell": {"a": 5.593, "b": 5.587, "c": 9.651, "beta": 125.22}, "sites": [["La", "4e", 0.2595, 0.0514, 0.7512], ["Ni", "2a", 0, 0, 0], ["Ru", "2d", 0.5, 0, 0.5], ["O", "4e", 0.1689, 0.0083, 0.2534], ["O", "4e", 0.2497, 0.6992, 0.0411], ["O", "4e", 0.3441, 0.2113, 0.0482]], "relaxed_in": "r²SCAN+U (U = 2.4 eV on Ni)", "starting_structure": "a measured one from the Crystallography Open Database"}, "ground_state": {"method": "r²SCAN+U", "program": "dft", "energy_above_hull_meV_per_atom": 0, "magnetic_order": "ferrimagnetic"}, "notes_on_the_results": {"notes": ["Every transition is moved up by 1.39 eV, which makes the least direct gap 1.82 eV, as in HSE06. The band gap in HSE06 is 1.66 eV, and without phonons nothing is absorbed between the two.", "The transition across r²SCAN+U's least direct gap, at Γ, is forbidden or nearly so: its Kane energy 2|p|²/m is under 0.01 eV. No transition at that point up to 3.0 eV higher has a mean Kane energy of 1 eV.", "Some polarisation reaches 1 per μm at 1.85 eV, and at 1.97 eV all of them do, a spread of 0.13 eV.", "Up to 9 eV, the mean ε₂, smoothed, has peaks of 4.9 at 2.1 eV, 2.4 at 3.7 eV, 5.2 at 6.1 eV and 5.8 at 7.7 eV.", "Light of 589 nm lies above the direct gap, so the index there is the real part of a complex one, which we haven't tested and which can change fast with the wavelength. The mean index doesn't rise from 656 nm to 486, where it is 2.93 and 2.20, so it has no Abbe number.", "Sunlight (AM1.5G) offers 23.7 mA/cm² above the band gap of 1.66 eV, of which a film 500 nm thick on a mirror, with no reflection at its front, absorbs 11.3. With only the radiative loss of a perfect absorber with that gap, a film's efficiency would be 14.0%. That is as uncertain as the absorption near the edge.", "The shift exceeds the gap that it corrects, so the strength of the absorption near the edge is uncertain. Where that absorption is strong, the index is uncertain too, even at long wavelengths. In a magnet one shift for all transitions is crude, and those within an ion's own shell, which colour many such crystals, are missing. r²SCAN+U misplaces the f levels of La, so the transitions from or to them are unreliable.", "HSE06 can hold up moments and open a false gap in a compound of a 4d or 5d metal that is really a metal, as many ruthenates and molybdates are.", "The remaining notes are on the crystal's structure and ground state.", "Against the structure on which the magnetic orders were first compared, the lowest one's relaxation shifts atoms by up to 0.06 Å.", "The crystal has moments on Ru, which has no U, and in our tests on such compounds so narrow a gap in r²SCAN+U was typically a seventh of HSE06's.", "The ground state leaves out spin–orbit coupling, which is strong on Ru, and can change or remove the moments, and with them the order and any gap."]}, "run_times": {"this_property": ["HSE06 single point with band energies (20 atoms, 36 k-points, bands at 2 k-points, spin-polarised): 3.3 min on 16 vCPUs (AMD EPYC).", "r²SCAN+U single point with independent-particle optics, 2 runs (20 atoms, 160 k-points, spin-polarised): 84 s (1 k-point for the optics, 92 empty bands) and 16 min (124 empty bands) on 16 vCPUs (AMD EPYC).", "Together these used 5.5 vCPU-hours."]}}